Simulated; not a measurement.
{"formula": "KY(SeO4)2", "space_group": "C2/m", "property": "electric field gradients and quadrupole couplings", "method": {"name": "r²SCAN", "program": "dft", "known_error": "In our tests on 74 crystals, 83 quadrupole couplings of various elements lay typically 10% from the measured ones, and within 25% four times in five, though small ones can be far off."}, "notes": ["The gradients are for atoms at rest. Vzz is the tensor's principal value of largest size. A coupling is the size of eQVzz/h, for the isotope's tabulated quadrupole moment Q (Stone, IAEA, INDC(NDS)-0833, 2021). A site's number counts its element's sites in the structure's order.", "The remaining notes are on the crystal's structure and ground state.", "The gap in r²SCAN is typically 20 to 30% too narrow, by our tests."], "caution": "The crystal's structure or ground state is in some doubt; see the notes after the results.", "structure": {"cell": {"a": 8.899, "b": 5.733, "c": 8.191, "beta": 93.12}, "sites": [["K", "2a", 0, 0, 0], ["Y", "2c", 0, 0, 0.5], ["Se", "4i", 0.3708, 0, 0.7247], ["O", "4i", 0.2439, 0, 0.5705], ["O", "4i", 0.3024, 0, 0.9029], ["O", "8j", 0.0232, 0.2661, 0.2984]], "relaxed_in": "r²SCAN", "starting_structure": "a calculated one from the Alexandria database"}, "values": {"sites": {"K": {"Vzz_1e21_V_per_m2": -1.47, "asymmetry": 0.24, "Vzz_axis": "at 39° to its shortest bond (to O)", "isotope": "39K", "quadrupole_coupling_size_MHz": 2.15, "highest_NQR_line_MHz": 1.08}, "Y": {"Vzz_1e21_V_per_m2": -3.46, "asymmetry": 0.18}, "Se": {"Vzz_1e21_V_per_m2": -6.11, "asymmetry": 0.23}, "O1": {"Vzz_1e21_V_per_m2": 16.7, "asymmetry": 0.06, "isotope": "17O", "quadrupole_coupling_size_MHz": 10.3, "highest_NQR_line_MHz": 3.1}, "O2": {"Vzz_1e21_V_per_m2": 18.3, "asymmetry": 0.05, "isotope": "17O", "quadrupole_coupling_size_MHz": 11.3, "highest_NQR_line_MHz": 3.39}, "O3": {"Vzz_1e21_V_per_m2": 16.6, "asymmetry": 0.03, "isotope": "17O", "quadrupole_coupling_size_MHz": 10.3, "highest_NQR_line_MHz": 3.08}}}, "ground_state": {"method": "r²SCAN", "program": "dft", "energy_above_hull_meV_per_atom": 16, "magnetic_order": "none"}, "notes_on_the_results": {"notes": ["The remaining notes are on the crystal's structure and ground state.", "The crystal lies 16 meV per atom above another structure of this formula, one built by analogy with a form of KNdS₂O₈, in space group P-1."]}, "run_times": {"this_property": ["r²SCAN single point with electric field gradients (12 atoms, 196 k-points): 19 s on 4 vCPUs (Intel Xeon)."]}}